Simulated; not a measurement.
{"formula": "CuZn2AlTe4", "space_group": "I-42m", "property": "quasiparticle band gap", "method": {"name": "G₀W₀ from r²SCAN with the DFT code's correction for the incomplete basis, without phonons or spin–orbit coupling, but for the values that name the coupling", "program": "The DFT code, with the basis correction from", "known_error": "In our tests on 40 compounds of Cu, G₀W₀ from r²SCAN with the basis correction and the self-energy's diagonal alone missed 26 measured band gaps by 0.3 eV on average (by 14% in the median) and by 0.8 at worst, and was too wide in 6 and too narrow in 20. It lay from 0.19 eV below to 0.78 eV above the 14 measured optical gaps, which excitons can lower, and differed from them by 7% in the median. Spin–orbit coupling was included in those tests."}, "notes": ["For the gap with spin–orbit coupling, each band edge is moved as the coupling moves it in r²SCAN."], "values": {"band_gap_eV": 2.48, "gap_type": "direct", "valence_top_at": "Γ", "conduction_bottom_at": "Γ", "least_direct_gap_eV": 2.48, "numerical_error_eV": 0.25, "quasiparticle_weight_at_valence_top": 0.75, "quasiparticle_weight_at_conduction_bottom": 0.79, "gap_between_the_same_states_in_r²SCAN_eV": 1.72, "gap_between_the_same_states_with_bare_exchange_eV": 9.1, "band_gap_with_spin_orbit_eV": 2.3, "least_direct_gap_with_spin_orbit_eV": 2.3}, "structure": {"cell": {"a": 6.049, "c": 12.053}, "sites": [["Cu", "2a", 0, 0, 0], ["Zn", "4d", 0, 0.5, 0.25], ["Al", "2b", 0, 0, 0.5], ["Te", "8i", 0.2457, 0.2457, 0.1226]], "relaxed_in": "r²SCAN+rVV10", "starting_structure": "a calculated one from the Alexandria database"}, "ground_state": {"method": "r²SCAN+rVV10", "program": "dft", "energy_above_hull_meV_per_atom": 0, "band_gap_eV": 1.69, "band_gap_with_spin_orbit_eV": 1.51, "magnetic_order": "none"}, "notes_on_the_results": {"notes": ["G₀W₀ starts from r²SCAN without rVV10, whose gap on this structure is 1.72 eV.", "On 32 k-points, with the screening and the empty bands cut off at 100 eV, G₀W₀'s gap is an unconverged 2.23 eV between the final edge states. Extrapolating the mesh, from 16 and 32 points, changes that by +0.04 eV. The DFT code's own correction for the incomplete basis, taken from two further runs on that finer mesh, one without it and one with it and with the program's own choice of bands and screening cutoff, changes it by +0.20 eV. The numerical error is about ±0.25 eV, mostly from the basis. The basis's share of that error isn't measured for this crystal, but is taken as 40% of the correction, and at least 0.25 eV.", "The compact d levels of Cu and Zn converge very slowly with the basis in GW, so where they form a band edge, the gap rests on the DFT code's correction for that basis, and may be off by a few tenths of an eV. Its accuracy isn't established for Zn, where the error may be larger.", "As is usual, this G₀W₀ takes only the self-energy's diagonal, and linearises the quasiparticle equation. The weights Z are from the runs without the basis correction.", "The DFT code gives the quasiparticle levels and their correction for the basis, and our own scripts extrapolate them in k-points and interpolate them onto a denser mesh of k-points."]}, "run_times": {"this_property": ["G₀W₀@r²SCAN quasiparticle energies with their ground state, 2 runs (8 atoms, 556 bands, 100 eV screening cutoff): 33 s (16 k-points) and 58 s (32 k-points) on 4 vCPUs (AMD EPYC).", "r²SCAN+rVV10 single point with band energies (8 atoms, 75 k-points, bands at 6 k-points): 9 s on 4 vCPUs (AMD EPYC).", "G₀W₀@r²SCAN quasiparticle energies without the basis correction, with their ground state (8 atoms, 32 k-points, 556 bands, 100 eV screening cutoff): 1.8 min on 4 vCPUs (Intel Xeon).", "G₀W₀@r²SCAN quasiparticle energies with the basis correction, with their ground state (8 atoms, 32 k-points, 346 bands, 101 eV screening cutoff): 1.7 min on 4 vCPUs (Intel Xeon).", "r²SCAN single point, 2 runs (8 atoms): 7 s (75 k-points) and 10 s (200 k-points) on 4 vCPUs (AMD EPYC).", "r²SCAN single point with band energies, 2 runs (8 atoms, 75 k-points): 7 s (bands at 13 k-points) and 11 s (bands at 49 k-points) on 4 vCPUs (AMD EPYC).", "r²SCAN+SOC single point with band energies (8 atoms, 75 k-points, with a search for the band edges over many further k-points): 22 s on 16 vCPUs (AMD EPYC).", "Together these used 29 vCPU-minutes."]}}